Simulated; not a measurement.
{"fragment": "Al(CH3)2F", "formula": "AlC2H6F", "face": "NiAl(110)", "about": "Part of a network of reactions for the thermal atomic layer deposition of NiAl on itself. The slab was cut from the crystal at rev-vdW-DF2's lattice (a = 2.881 Å), and is 6.2 Å thick, with its lowest 50% of atoms held and Al and Ni outermost. In rev-vdW-DF2 it had the lowest surface energy of 8 endings of 5 low-index faces that aren't polar, each in its smallest cell, at chemical potentials midway between those of the film's equilibria with its two neighbouring solids. In rev-vdW-DF2's tests of this slab with Cl, CO and an adatom, a finer k-mesh than the energies' moved an energy of adsorption by up to 0.02 eV (1.2%), a wider cell (where the site was the same) by 0.01 eV (1.1%), and more held layers by 0.04 eV (2.9%), where the percentages are of those energies' mean size.", "method": "Plane-wave PAW DFT. rev-vdW-DF2 made the structures and vibrations, from starts that learned potentials proposed, and r²SCAN+rVV10, optB88-vdW and RPBE are single points on those structures. optB88-vdW is close kin to rev-vdW-DF2, so their agreement shows little, and RPBE has no dispersion, so it binds large fragments too weakly. A star marks what is adsorbed. Each fragment is alone in its cell on a clean face, where a film that grows is crowded and rough. Energies are electronic, with no zero-point energy unless they say so. The slab is Al32Ni32, with its lowest 32 atoms held, in a cell of 0.94 nm² by 25 Å, with a dipole correction. Its k-mesh is 2×2 shifted for structures and 3×3 for energies, which are extrapolated from a Gaussian smearing of 0.2 eV. Each energy had a search for lower electronic states. rev-vdW-DF2's also tested for a magnet, and the other methods have spin only where it found one. Free molecules and solids were relaxed in rev-vdW-DF2 too, in cells and meshes of their own, and each method has one cutoff for them and the slab. Atoms count as bonded within 1.22 times the sum of their covalent radii plus 0.1 Å, and hollows of different stacking aren't told apart. Wavenumbers are with the slab held still, so by the reduced mass the stretch of a bond to one of its atoms is too low, by up to about half where that atom is much the lighter.", "search": "The learned potential PET-MAD relaxed 112 starts, which were made by docking it at random sites. It then tried 64 changes to the lowest. Another learned potential relaxed 144 more starts. DFT relaxed 5 of the proposed structures.", "known_errors": ["Against 9 binding energies of H, O and small molecules on Ru, Rh and Ir, derived from measurements, the mean absolute error was 0.33 eV (29% of the mean size) in rev-vdW-DF2, 0.49 (43%) in r²SCAN+rVV10, 0.33 (29%) in optB88-vdW and 0.29 (25%) in RPBE. In rev-vdW-DF2, all of them were too strong. RPBE's error is mostly that of NH₃ and two alkanes, which it binds too weakly or not at all. In rev-vdW-DF2, 7 differences between them of over 0.2 eV (0.61 on average) were 25% off, and 100% had the right sign. So rev-vdW-DF2 missed our pass mark (0.2 eV and 25%, with differences under 50% off and 85% right in sign). Trends between faces are barely tested. No measured case had a halogen, a precursor or a large ligand, or was on Mo or a compound.", "In all 26 whole reactions that were checked against tabulated enthalpies (of metal halides, carbonyls and RuO₄), all four methods put the way from the gaseous precursor to the film too far uphill, by a mean 1.6 to 1.9 eV a molecule (47% to 57% of the mean size). Their spread doesn't show this error, and how it's shared among the steps is unknown.", "A random 75 early fragments were searched again, about three times as hard and from another seed. In rev-vdW-DF2 that found a state over 0.1 eV lower (3% of a mean formation energy) in 6 of them, by at most 0.8 eV. The larger ones among them had had about 50 to 65 starts on PET-MAD, where later ones have 112."], "adsorption_energy_eV": {"reaction": "Al(CH3)2F(g) → Al(CH3)2F*", "rev-vdW-DF2": -1.28, "r²SCAN+rVV10": -1.47, "optB88-vdW": -1.35, "RPBE": -0.48, "range": "0.99 eV, 86% of their mean size (0.19 eV without RPBE)", "signs": "agree"}, "formation_energy_eV": {"reaction": "Al(solid) + 2 CH4(g) + HF(g) → Al(CH3)2F* + 1.5 H2(g)", "rev-vdW-DF2": -1.37, "r²SCAN+rVV10": -1.47, "optB88-vdW": -1.69, "RPBE": -0.45, "range": "1.24 eV, 100% of their mean size (0.32 eV without RPBE)", "signs": "agree"}, "desorption": {"about": "Whole, by detailed balance with an ideal gas, assuming that every collision sticks with no barrier, on 15 sites a nm². It may react sooner. The adsorbate's atoms vibrate harmonically on a rigid slab, with imaginary modes and those under 50 cm⁻¹ raised to that, which understates the entropy of what is loosely bound.", "°C": [200, 300, 400], "rev-vdW-DF2_zero_point_change_on_adsorbing_eV": 0.01, "free_energy_of_adsorption_at_10_Pa_eV": {"rev-vdW-DF2": [0.05, 0.32, 0.59], "r²SCAN+rVV10": [-0.14, 0.12, 0.39], "optB88-vdW": [-0.02, 0.25, 0.51]}, "log10_rate_constant_per_s": {"rev-vdW-DF2": [4.5, 6.8, 8.3], "r²SCAN+rVV10": [2.4, 5.0, 6.8], "optB88-vdW": [3.7, 6.1, 7.7], "range": [2.1, 1.8, 1.5]}, "unbound_at_this_structure_or_too_weakly_bound_for_a_rate_in": ["RPBE"]}, "in_rev-vdW-DF2": {"bonded": "Al to 1 Al and 1 Ni; F to 1 Al", "bonds_to_the_slab_Å": {"Al1–Ni(s)": [2.53], "Al1–Al(s)": [2.98], "F10–Al(s)": [1.86]}, "own_bonds_Å": {"Al1–C2": 1.97, "Al1–C6": 1.98, "Al1–F10": 1.86}, "bader_charge_e": -0.22, "bader_charges_e": {"Al1": 2.21, "C2": -0.71, "C6": -0.71, "F10": -0.96}, "work_function_eV": {"clean": 4.89, "with_it": 4.96}, "d_band_centre_of_the_bonded_atoms_when_clean_eV": -1.53, "largest_move_of_a_slab_atom_Å": 0.2, "wavenumbers_cm-1": "27 72 78 99 115 136 151 157 188 205 356 418 552 560 598 650 665 694 1163 1173 1383 1391 1395 1401 2901 2913 2967 2984 2989 2994", "structure_Å": "Al1 0.00 0.00 2.31; C2 -1.70 0.11 3.30; H3 -2.16 1.11 3.23; H4 -1.51 -0.08 4.37; H5 -2.44 -0.63 2.96; C6 1.62 0.75 3.16; H7 1.63 0.42 4.21; H8 1.60 1.85 3.15; H9 2.59 0.44 2.73; F10 0.40 -1.80 2.04; Al(s) 0.52 -2.04 0.20; Ni(s) -0.31 0.37 -0.18"}, "run_times": ["a search for a fragment's poses with the learned potential PET-MAD (74 atoms): 420 s on 16 vCPUs (AMD EPYC).", "relaxations with a learned potential, and not DFT (74 atoms): 14 s on one shared H100.", "rev-vdW-DF2 relaxation of a slab, 6 runs (64 to 74 atoms): 23 to 261 s each on 16 vCPUs (AMD EPYC).", "rev-vdW-DF2 single point on a slab, with a search for lower electronic states, 3 runs (64 to 74 atoms): 12 to 208 s each on 16 vCPUs (AMD EPYC).", "r²SCAN+rVV10 single point on a slab, with a search for lower electronic states, 2 runs (64 to 74 atoms): 68 to 109 s each on 16 vCPUs (AMD EPYC).", "optB88-vdW single point on a slab, with a search for lower electronic states, 2 runs (64 to 74 atoms): 25 to 37 s each on 16 vCPUs (AMD EPYC).", "RPBE single point on a slab, with a search for lower electronic states, 2 runs (64 to 74 atoms): 17 to 36 s each on 16 vCPUs (AMD EPYC).", "rev-vdW-DF2 force constants of an adsorbate by finite differences in the DFT code, 2 runs (74 atoms): 343 to 411 s each on 16 vCPUs (AMD EPYC)."]}